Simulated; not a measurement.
{"formula": "SrGe2F6", "space_group": "C2/m", "property": "Raman spectrum", "method": {"name": "harmonic modes at Γ, from force constants by displacements in r²SCAN+rVV10, and Born charges and Raman tensors by perturbation theory in r²SCAN, with Placzek's formula for a powder's areas at 532 nm and 300 K, off resonance", "program": "The DFT code, with our own scripts for the modes, their symmetries and their areas", "known_error": "In our tests on 40 insulators, half of 110 measured Raman lines were met within 1.4%, and nine in ten within 7%; the line of largest area was the one that is measured strongest in 8 of 10 crystals (whose spectra we took from memory), and no efficiency was set against a measured one."}, "notes": ["Strongest means of largest area. Widths aren't calculated, and a narrow line may stand taller.", "Only a few kinds of bond are examined in naming a mode's motion, so it may also stretch others.", "Wavevectors q are in the reciprocal axes of the conventional cell.", "The remaining notes are on the crystal's structure and ground state.", "The gap of a halide in r²SCAN+rVV10 is typically 25 to 35% too narrow, by our tests."], "caution": "Some of these results are doubtful; see the notes after them.", "structure": {"cell": {"a": 9.861, "b": 6.725, "c": 4.412, "beta": 79.77}, "sites": [["Sr", "2a", 0, 0, 0], ["Ge", "4i", 0.3339, 0, 0.4411], ["F", "4i", 0.1417, 0, 0.4185], ["F", "8j", 0.1388, 0.3026, 0.8517]], "relaxed_in": "r²SCAN+rVV10", "starting_structure": "a calculated one from the Alexandria database"}, "values": {"lines_allowed_by_symmetry": 12, "strongest_line_cm-1": 127, "strongest_line_percent_of_area": 35, "strongest_line_efficiency_1e-9_per_cm_per_sr": 110, "total_efficiency_1e-9_per_cm_per_sr": 320, "lines": [{"frequency_cm-1": 27, "symmetry": "Bg", "area_percent_of_strongest": null, "kinetic_energy_and_motion": "F 98%; turns GeF₃ groups"}, {"frequency_cm-1": 77, "symmetry": "Ag", "area_percent_of_strongest": 10, "kinetic_energy_and_motion": "Ge 64%, F 36%; shifts GeF₃ groups"}, {"frequency_cm-1": 110, "symmetry": "Bg", "area_percent_of_strongest": 29, "kinetic_energy_and_motion": "Ge 70%, F 30%; shifts GeF₃ groups"}, {"frequency_cm-1": 127, "symmetry": "Ag", "area_percent_of_strongest": 100, "kinetic_energy_and_motion": "Ge 73%, F 27%; shifts GeF₃ groups"}, {"frequency_cm-1": 178, "symmetry": "Ag", "area_percent_of_strongest": 11, "kinetic_energy_and_motion": "F 91%; turns GeF₃ groups"}, {"frequency_cm-1": 186, "symmetry": "Bg", "area_percent_of_strongest": 1, "kinetic_energy_and_motion": "F 100%; turns GeF₃ groups"}, {"frequency_cm-1": 237, "symmetry": "Ag", "area_percent_of_strongest": 10, "kinetic_energy_and_motion": "F 92%; bends GeF₃ groups"}, {"frequency_cm-1": 239, "symmetry": "Bg", "area_percent_of_strongest": "<1", "kinetic_energy_and_motion": "F 93%; bends GeF₃ groups"}, {"frequency_cm-1": 319, "symmetry": "Ag", "area_percent_of_strongest": 7, "kinetic_energy_and_motion": "F 86%; bends GeF₃ groups"}, {"frequency_cm-1": 425, "symmetry": "Ag", "area_percent_of_strongest": 70, "kinetic_energy_and_motion": "F 85%; stretches Ge–F antisymmetrically"}, {"frequency_cm-1": 494, "symmetry": "Bg", "area_percent_of_strongest": 15, "kinetic_energy_and_motion": "F 79%, Ge 21%; stretches Ge–F antisymmetrically"}, {"frequency_cm-1": 547, "symmetry": "Ag", "area_percent_of_strongest": 29, "kinetic_energy_and_motion": "F 83%, Ge 17%; stretches Ge–F symmetrically"}], "optical_modes_by_where_symmetry_allows_them": {"Raman": "7Ag + 5Bg", "infrared": "5Au + 7Bu"}, "mean_electronic_permittivity": 2.6}, "ground_state": {"method": "r²SCAN+rVV10", "program": "dft", "energy_above_hull_meV_per_atom": 96, "magnetic_order": "none"}, "notes_on_the_results": {"notes": ["Its lines under 50 cm⁻¹ aren't counted among the strongest, in the shares or in the efficiencies. They lie close to the laser's own line, and their areas go nearly as the inverse square of an unsure frequency. As calculated, and in percent of the strongest line above 50 cm⁻¹, the area is 15 at 27 cm⁻¹.", "The line at 425 cm⁻¹ is 70% as strong as the strongest, so the calculation's error could make them change places.", "In the vibration at 127 cm⁻¹, with the largest move of an atom taken as 0.1 Å, the first-order changes of length include −0.01 to +0.02 Å for Ge–F (1.84 to 1.92 Å long, and changing most at 1.92) and −0.02 to +0.06 Å for Sr–F (2.48 to 2.69 Å long, and changing most at 2.51).", "For the three strongest lines above 50 cm⁻¹, the sites with at least 15% of the kinetic energy are: Ge (73%) in the Ag line at 127 cm⁻¹; F1 (71%) in the Ag line at 425 cm⁻¹; F2 (69%) and Ge (17%) in the Ag line at 547 cm⁻¹. An element's sites are numbered in the structure's order.", "Its harmonic spectrum, by frozen waves, has a mode of 22i cm⁻¹ at q = (1, 0, 1/2), so the crystal may distort at 0 K, and all of this is for the undistorted structure.", "The remaining notes are on the crystal's structure and ground state.", "The crystal's relaxation moved far from the starting structure.", "The crystal's strongest bonds, judged by their lengths, formed layers before its relaxation, and now form a three-dimensional network."]}, "run_times": {"this_property": ["r²SCAN+rVV10 finite-difference Γ-point phonons with their ground state (9 atoms, 64 k-points): 32 s on 16 vCPUs (AMD EPYC).", "r²SCAN DFPT permittivity and Born charges with their ground state (9 atoms, 64 k-points, further k-points of its own for the field's response): 10 s on 16 vCPUs (AMD EPYC).", "r²SCAN DFPT Raman tensors and χ⁽²⁾ with their ground state (9 atoms, 36 k-points, 80-point k-mesh for the density and further k-points of its own for the field's response): 22 s on 16 vCPUs (AMD EPYC).", "Together these used 17 vCPU-minutes."]}}